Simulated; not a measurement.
{"formula": "CaO", "space_group": "Fm-3m", "property": "point defect", "of": {"defect": "F on O's site"}, "method": {"name": "HSE06 supercell at one k-point, with the atoms held where r²SCAN left them after a search in PBEsol, and corrected for its size", "program": "VASP 6.6.1, with our DFT code for the band gap and the permittivities, and pydefect 0.10.1 for the correction", "known_error": "Twenty donors' levels were 0.13 eV from measured ones on average, but the eight deeper than 0.1 eV were 0.3 off and the worst 1.2."}, "notes": ["Charges from +1 to −1 were calculated, in a supercell of 54 atoms whose images lie 10.2 Å apart. There, at one mean-value k-point, away from Γ, VASP relaxed seven defect structures with PBEsol, and then, with r²SCAN, the best at each charge that the defect held. A relaxation stops, often at its first step in the second functional, once it is predicted to gain under 4 meV more in the first or 8 meV in the second, and that gain is counted. One that runs out of steps may have up to 50 meV left. The size correction (after Kumagai and Oba) uses a static permittivity of 14.0.", "A DX centre isn't ruled out, since the search has missed that deep state of charge −1 in other such donors. Only the nearest neighbours are listed, so longer bonds may be left out.", "The remaining notes are on the crystal's structure and ground state.", "The gap in r²SCAN is typically 20 to 30% too narrow, by our tests."], "caution": "Some of these results are doubtful; see the notes after them.", "values": {"host_band_gap_eV": 5.31, "stable_charges": [1, 0], "further_charges_may_be_stable": true, "transition_levels": [{"charges": "+1/0", "above_valence_band_eV": 5.27, "below_conduction_band_eV": 0.04, "kind": "shallow donor"}]}, "structure": {"cell": {"a": 4.795}, "sites": [["Ca", "4a", 0, 0, 0], ["O", "4b", 0.5, 0.5, 0.5]], "relaxed_in": "r²SCAN", "starting_structure": "a measured one from the Crystallography Open Database"}, "ground_state": {"method": "r²SCAN", "program": "our DFT code", "energy_above_hull_meV_per_atom": 0, "magnetic_order": "none"}, "notes_on_the_results": {"notes": ["VASP then ran HSE06 on two of the defect's structures and on the perfect cell, with the atoms held. Those are the states that were stable in r²SCAN or might become so, and the hybrid hasn't tested any other charge. The valence-band top is the perfect cell's highest level, moved by r²SCAN's step from its k-point to the true top, and the gap of 5.3 eV is HSE06's by our DFT code.", "As the Fermi level rises through the gap, the defect's charge goes from +1 to 0. (+1/0) is shallow: no deeper state of its electron was found, and a hydrogen-like model with a calculated band mass of 0.56 free-electron masses binds it by roughly 0.039 eV. No negative state was found to be stable in the gap.", "Counting from the valence-band top, the study from r²SCAN's energies, in the same gap, has (+1/0) shallow, about 0.039 eV from the conduction-band bottom by a hydrogen-like model.", "At a charge of +1, it has 6 Ca at 2.48 Å, where O had 6 Ca at 2.40 Å.", "In HSE06 some of the charge is in a band at a charge of 0, so that state is left out.", "These further numbers aren't settled. A state at a charge of 0 isn't counted, since some of the charge is in a band. If it is counted, then by HSE06's own states, at +1 and 0, (+1/0) lies 0.12 eV inside the conduction band. The energy of so spread an electron depends on the cell. At its one k-point, the perfect crystal's lowest empty level lies 0.49 eV above the conduction-band bottom, and the electron gains up to 0.18 eV by exchange with itself.", "A shallow level's depth isn't the hybrid's own, since the model takes its mass and permittivity from the study in r²SCAN. HSE06 often makes so wide a gap too narrow, by a few tenths of an eV or, in the widest, by over 2 eV, so levels may lie further from one edge or both than is given, and one just inside the true gap may be missed."]}, "run_times": {"this_property": ["Our DFT code, r²SCAN single point (2 atoms, 7×7×7 k-mesh): 4 s on 4 vCPUs (Intel Xeon).", "Our DFT code, HSE06 single point (2 atoms, 6×6×6 k-mesh): 2 s on 16 vCPUs (Intel Xeon).", "Our DFT code, r²SCAN single point with band energies (2 atoms, 9×9×9 k-mesh, bands at 4 k-points): 4 s on 4 vCPUs (Intel Xeon).", "Our DFT code, r²SCAN DFPT Γ-point phonons, permittivity and Born charges with their ground state (2 atoms, 7×7×7 k-mesh, 7×7×7 k-mesh for the density and further k-points of its own for the field's response): 7 s on 4 vCPUs (Intel Xeon).", "pydefect, finite-size charge corrections, 7 runs: 2 to 3 s each on 4 vCPUs, summing to 15 s.", "Its runs, timed or not, include those on the perfect crystal, and the semilocal search for the defect's structures."]}}